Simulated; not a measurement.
{"formula": "LaYInGa", "space_group": "F-43m", "property": "optical response and colour of a metal", "method": {"name": "r²SCAN", "program": "dft", "known_error": "In our tests on 21 metals, its reflectance near 633 nm missed the measured one by 4 percentage points in the median, but by 19 to 28 in copper, TiN and AuAl₂, and in an earlier test by 38 in VN."}, "notes": ["The spectrum is that of independent particles, without local fields or spin–orbit coupling. The free electrons' damping isn't calculated, but taken as 0.1 eV. The transitions between bands are smeared by 0.1 eV, and their lifetimes, which would smooth peaks and dips, are left out.", "A reflectance is a flat surface's at normal incidence, and the colour is that of its mirror reflection in daylight. They and ε are means over polarisations. The film is free-standing and has that mean ε, and the sunlight is AM1.5G. The sphere is far smaller than the wavelength, and a value for a range is a mean over photon energy. The dip is the lowest clear local minimum from 390 to 750 nm, and its place is only rough.", "r²SCAN misplaces the f levels of La, so the transitions from or to them are unreliable.", "The lowest plasmon is taken as the first energy at which ε₁ rises through zero with an ε₂ under 2, or under 5 if that zero is sharp. The strongest peak of energy loss can lie far higher. Over 8 eV ε₁ often grazes zero, so the plasmon can be many eV wide, and another zero could have counted. Its energy hasn't been tested against measurement."], "structure": {"cell": {"a": 7.548}, "sites": [["La", "4a", 0, 0, 0], ["Y", "4b", 0.5, 0.5, 0.5], ["In", "4c", 0.25, 0.25, 0.25], ["Ga", "4d", 0.75, 0.75, 0.75]], "relaxed_in": "r²SCAN", "starting_structure": "a calculated one from the Alexandria database"}, "values": {"unscreened_plasma_energy_of_free_electrons_eV": 3.88, "lowest_plasmon_eV": 10.87, "interband_onset_eV": 0.3, "reflectance_percent": {"450 nm": 62, "550 nm": 63, "633 nm": 63, "650 nm": 63}, "permittivity_at_633_nm": {"ε1": -6.5, "ε2": 26}, "dip_in_reflectance": {"wavelength_nm": 480, "reflectance_percent": 60}, "interband_ε2": {"0.5 eV": 7.3, "0.75 eV": 21, "1 eV": 30, "1.25 eV": 54, "1.5 eV": 39, "2 eV": 25, "3 eV": 11, "5 eV": 5.2}, "plasmonic_quality_−ε1/ε2_at_633_nm": 0.25, "colour_CIELAB": {"L*": 83, "a*": 0, "b*": 0, "C*": 1}, "sunlight_absorbed_by_an_opaque_piece_percent": 38, "daylight_through_a_10_nm_film_percent": 19, "absorption_of_a_small_sphere_in_water_um2_per_um3": {"400 to 700 nm": 15, "700 to 1350 nm": 3.3}, "mean_interband_ε2_from_800_to_2500_nm": 33}, "ground_state": {"method": "r²SCAN", "program": "dft", "energy_above_hull_meV_per_atom": 113, "magnetic_order": "none"}, "notes_on_the_results": {"notes": ["The mean ε₁ first rises through zero at 0.55 eV, but with an ε₂ of 19 that is too damped to count as a plasmon. The lowest zero that is sharp, or has little loss, is the plasmon at 10.87 eV.", "Up to 8 eV, the mean ε₂ of the transitions between bands has local peaks of 54 at 1.2 eV and 7.6 at 5.9 eV. It first reaches 1 at 0.30 eV. A clear window, in which it stays under 1 just above the plasmon, is looked for only where the plasmon lies under 5 eV.", "Between 0.5 and 5 eV, a small sphere of it in water absorbs with its most prominent peak at 4.52 eV, where its cross-section for each volume is 96 μm² per μm³ and ε is −2.5 + 4.8i. The sphere's plasmon needs ε₁ near −3.5 and a small ε₂."]}, "run_times": {"this_property": ["r²SCAN single point with independent-particle optics (4 atoms, 8×8×8 k-mesh, 73 bands, k·p interpolation between the k-points): 13 s on 4 vCPUs (AMD EPYC)."]}}